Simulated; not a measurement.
{"formula": "Li3GaP2", "space_group": "Ibam", "property": "Bader charges", "method": {"name": "r²SCAN, with Bader's analysis of the density", "program": "our DFT code", "known_error": "In our tests on over 100 crystals, our DFT code's and VASP's mean charges of an element differed by 0.01 e in the median, and by about 0.3 e at most, in perchlorates, where our DFT code's match a calculation with all the electrons."}, "notes": ["A Bader charge is not an oxidation state: in a salt it's usually smaller, and in an alloy it also counts how the atoms share the space.", "Our own script averages the atoms' charges, and gives any maximum of the density on a bond between two like atoms of a non-metal or metalloid to those atoms."], "structure": {"cell": {"a": 5.299, "b": 12.513, "c": 5.958}, "sites": [["Li", "4a", 0, 0, 0.25], ["Li", "8j", 0.2368, 0.1828, 0], ["Ga", "4b", 0.5, 0, 0.25], ["P", "8j", 0.2313, 0.3849, 0]], "relaxed_in": "r²SCAN", "starting_structure": "a calculated one, made by putting other elements into a structure from the Materials Project or the Crystallography Open Database and relaxing it with the learned potential PET-OMat"}, "values": {"mean_charges_e": {"Li": 0.88, "Ga": 0.7, "P": -1.67}, "mean_basin_volumes_Å3": {"Li": 3.8, "Ga": 14.7, "P": 36.3}}, "ground_state": {"method": "r²SCAN", "program": "our DFT code", "energy_above_hull_meV_per_atom": 78, "magnetic_order": "none"}, "notes_on_the_results": {"notes": ["The remaining notes are on the crystal's structure and ground state.", "The crystal lies 78 meV per atom above another structure of this formula, one from our own calculations in space group Cmce.", "At its size, the gap in r²SCAN is typically 20 to 40% too narrow, by our tests, and can be under half the real one."]}, "run_times": {"this_property": ["Our DFT code, r²SCAN single point with Bader charges (12 atoms, 200 k-points): 22 s on 4 vCPUs (Intel Xeon)."]}}